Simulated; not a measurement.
{"formula": "Sr2Ag4In3", "space_group": "Cmce", "property": "relaxed structure and formation energy", "method": {"name": "r²SCAN", "program": "dft", "known_error": "On alloys and other crystals with few anions or none in our tests, it missed measured formation enthalpies by 0.05 eV per atom and volumes by 1.5% on average. Its competing phases and elements may have used any of our builds. Put on one zero, their energies agreed within 0.13 meV per atom in nine of ten, but about one magnetic run in fifty ended in another state."}, "notes": ["A learned potential took the relaxation's first steps, and DFT finished it. No distortion of lower symmetry was looked for, except any that an order of spins or orbitals brings, so the crystal may be unstable against one.", "The hull is built from a list of measured and predicted phases of these elements, in the same method. Most of those were relaxed by a learned potential and then loosely by DFT, which in a few left the potential's cell as it was.", "In our tests the cohesive energies of 22 transition metals missed by 0.4 eV per atom on average, and a compound carries its elements' errors in proportion.", "The states at the Fermi level are averaged over about 0.1 eV.", "A label such as Ag1 counts that element's sites, in the structure's order.", "The formation energy is relative to fcc Sr (ferromagnetic in r²SCAN, unlike the real metal; the moments lower that metal by about 8 meV per Sr atom), fcc Ag and tetragonal In.", "Our list of phases has no other structure of this formula, so none was compared."], "structure": {"cell": {"a": 6.303, "b": 17.454, "c": 8.012}, "sites": [["Sr", "8f", 0, 0.1019, 0.4027], ["Ag", "8e", 0.25, 0.4275, 0.25], ["Ag", "8f", 0, 0.1668, 0.0086], ["In", "4a", 0, 0, 0], ["In", "8e", 0.25, 0.2619, 0.25]], "relaxed_in": "r²SCAN", "before_relaxation": {"source": "a calculated one from the Alexandria database", "space_group": "Cmce", "cell": {"a": 6.336, "b": 17.491, "c": 8.179}, "sites": [["Sr", "8f", 0, 0.1019, 0.4017], ["Ag", "8e", 0.25, 0.4295, 0.25], ["Ag", "8f", 0, 0.1679, 0.0126], ["In", "4a", 0, 0, 0], ["In", "8e", 0.25, 0.2632, 0.25]]}}, "values": {"formation_energy_eV_per_atom": -0.307, "energy_above_hull_meV_per_atom": 64, "cohesive_energy_eV_per_atom": 2.78, "band_gap_eV": 0.0, "states_at_fermi_level_per_eV_per_atom": 0.4, "unenhanced_sommerfeld_coefficient_mJ_per_K2_per_mol_of_atoms": 0.95, "density_g_per_cm3": 7.17, "volume_Å3_per_atom": 24.48, "magnetic_order": "none", "dimensions_of_bonding": 3, "is_polar": false, "nearest_neighbours_Å": {"Ag–In": 2.85, "Sr–Ag": 3.24}, "neighbours": {"Sr": "7 Ag at 3.24 to 3.64 Å, 7 In at 3.43 to 3.98 Å and 3 Sr (1 at 3.88 and 2 at 3.99 Å)", "Ag1": "3 In (2 at 2.85 and 1 at 2.89 Å), 4 Ag (2 at 3.08 and 2 at 3.15 Å) and 4 Sr (2 at 3.24 and 2 at 3.64 Å)", "Ag2": "5 In (2 at 2.88, 1 at 2.91 and 2 at 3.00 Å), 2 Ag at 3.08 Å and 3 Sr (1 at 3.35 and 2 at 3.42 Å)", "In1": "6 Ag (4 at 2.85 and 2 at 2.91 Å) and 6 Sr (2 at 3.68 and 4 at 3.70 Å) [icosahedron]", "In2": "5 Ag (2 at 2.88, 1 at 2.89 and 2 at 3.00 Å), 2 In at 3.15 Å and 4 Sr (2 at 3.43 and 2 at 3.98 Å)"}, "lowest_mixture_of_other_formulas": [{"formula": "SrIn2", "space_group": "P6_3/mmc", "share_of_atoms": 0.5, "formation_energy_eV_per_atom": -0.621, "structure_is_from": "the Materials Project"}, {"formula": "SrAg5", "space_group": "P6/mmm", "share_of_atoms": 0.333, "formation_energy_eV_per_atom": -0.181, "structure_is_from": "the Materials Project"}, {"formula": "Ag", "share_of_atoms": 0.167}], "energy_above_that_mixture_meV_per_atom": 64}, "notes_on_the_results": {"notes": ["No lower state came from starting with parallel or opposed spins."]}, "run_times": {"relaxation_and_ground_state": ["The learned potential PET-MAD, first guess at the structure, which DFT may not use (18 atoms): 19 s on 4 vCPUs (Intel Xeon).", "r²SCAN single point, 2 runs (18 atoms): 22 s (72 k-points, light settings) and 32 s (24 k-points, spin-polarised) on 4 vCPUs (Intel Xeon).", "r²SCAN single point, 9 runs: from 13 s (18 atoms, 72 k-points, spin-polarised, light settings) to 70 s (36 atoms, 36 k-points, spin-polarised, light settings) on 16 vCPUs (Intel Xeon), summing to 4.2 min.", "r²SCAN relaxation (18 atoms, 96 k-points, 5 steps): 23 s on 16 vCPUs (Intel Xeon).", "r²SCAN single point with band energies (18 atoms, 120 k-points, bands at 115 k-points): 31 s on 16 vCPUs (Intel Xeon).", "Together these used 87 vCPU-minutes."]}}